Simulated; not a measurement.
{"formula": "Ta14NbMo", "space_group": "Cmmm", "property": "Bader charges", "method": {"name": "r²SCAN, with Bader's analysis of the density", "program": "our DFT code", "known_error": "In our tests on over 100 crystals, our DFT code's and VASP's mean charges of an element differed by 0.01 e in the median, and by about 0.3 e at most, in perchlorates, where our DFT code's match a calculation with all the electrons."}, "notes": ["Sites are numbered by element in the order of the structure's list, and are given only where an element's atoms differ by 0.05 e or more.", "A Bader charge is not an oxidation state: in a salt it's usually smaller, and in an alloy it also counts how the atoms share the space.", "Our own script averages the atoms' charges, and gives any maximum of the density on a bond between two like atoms of a non-metal or metalloid to those atoms.", "Electrons between the atoms, as in an electride, count as an atom's unless the density has a maximum there.", "The values leave out spin–orbit coupling."], "values": {"mean_charges_e": {"Ta": 0.04, "Nb": 0.14, "Mo": -0.68}, "charges_of_unlike_sites_e": {"Ta1": 0.05, "Ta2": 0.06, "Ta3": -0.04, "Ta4": 0.14, "Ta5": -0.01, "Ta6": 0.07}, "mean_basin_volumes_Å3": {"Ta": 17.9, "Nb": 16.6, "Mo": 18.9}}, "structure": {"cell": {"a": 6.591, "b": 9.331, "c": 9.299}, "sites": [["Ta", "2a", 0, 0, 0], ["Ta", "2b", 0.5, 0, 0], ["Ta", "4e", 0.25, 0.25, 0], ["Ta", "4f", 0.25, 0.25, 0.5], ["Ta", "8n", 0, 0.2517, 0.2466], ["Ta", "8o", 0.246, 0, 0.2574], ["Nb", "2c", 0.5, 0, 0.5], ["Mo", "2d", 0, 0, 0.5]], "relaxed_in": "r²SCAN", "starting_structure": "a calculated one from the Alexandria database"}, "ground_state": {"method": "r²SCAN", "program": "our DFT code", "energy_above_hull_meV_per_atom": 15, "magnetic_order": "none"}, "run_times": {"this_property": ["Our DFT code, r²SCAN single point with Bader charges (16 atoms, 800 k-points): 51 s on 16 vCPUs (AMD EPYC)."]}}